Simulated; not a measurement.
{"formula": "Ni12AlGe3", "space_group": "P4/mmm", "property": "orbital make-up of the electronic states", "method": {"name": "r²SCAN, with Löwdin's projections of the states", "program": "our DFT code", "known_error": "In our tests on 61 crystals, our DFT code and VASP agreed within 0.05 eV on a centre and 1 point on a share nine times in ten, but another choice of orbitals often changes a share by 10 to 60% of itself, and typically moves a centre by 0.1 eV, or by 0.3 for an early metal's d and 0.7 for a metal's p."}, "notes": ["Our DFT code projects the states on free atoms' orbitals, made orthogonal by Löwdin's method, and our own script averages over energy, so counts and shares are approximate.", "A shell's centre is the mean energy of the middle 80% of its filled states, over all its element's atoms, and its marks are the means around their 10% and 90% points. Its count includes its share of the bonds, so a formally empty shell has one too.", "Energies are from the Fermi level, and states are counted down to −12 eV, or −17 for Al 3p, Ge 4s and Ge 4p. A shell may have gaps between its marks, so its centre is a mean and needn't be a level. Weight in a distant band can pull a mark far out, and the centre too.", "Densities of states are of both spins, and are converged to about 5%, except beside narrow peaks and in dips. Those at the Fermi level are averaged over about 0.1 eV, so beside a steep edge they take in its tail.", "The rest of the states lies in shells that aren't named, such as most elements' outer s, or in no orbital, as between the atoms. Most metals' empty p shells aren't projected on, so their neighbours' counts and shares take in part of that weight."], "caution": "The crystal's structure or ground state is in some doubt; see the notes after the results.", "structure": {"cell": {"a": 3.53, "c": 14.137}, "sites": [["Ni", "1a", 0, 0, 0], ["Ni", "1b", 0, 0, 0.5], ["Ni", "2g", 0, 0, 0.2506], ["Ni", "4i", 0, 0.5, 0.1248], ["Ni", "4i", 0, 0.5, 0.3749], ["Al", "1c", 0.5, 0.5, 0], ["Ge", "1d", 0.5, 0.5, 0.5], ["Ge", "2h", 0.5, 0.5, 0.2487]], "relaxed_in": "r²SCAN", "starting_structure": "a calculated one from the Alexandria database"}, "values": {"filled_shells": {"Ni 3d": {"electrons_per_atom": 8.9, "centre_eV": -2.03, "lower_mark_eV": -4.0, "upper_mark_eV": -0.7}, "Al 3p": {"electrons_per_atom": 2.4, "centre_eV": -4.36, "lower_mark_eV": -7.5, "upper_mark_eV": -1.8}, "Ge 4s": {"electrons_per_atom": 1.5, "centre_eV": -9.77, "lower_mark_eV": -11.8, "upper_mark_eV": -3.1}, "Ge 4p": {"electrons_per_atom": 3.0, "centre_eV": -4.97, "lower_mark_eV": -7.4, "upper_mark_eV": -2.3}}, "states_at_the_fermi_level_per_eV_per_atom": 0.55, "mean_states_per_eV_per_atom_in_ranges_from_the_fermi_level": {"−1.5 to 0 eV": 1.97, "−0.3 to 0 eV": 0.68, "0 to 0.3 eV": 0.43, "0 to 1.5 eV": 0.45}, "shares_at_the_fermi_level_percent": {"Ni 3d": 95, "Ge 4p": 2, "Al 3p": 1, "the rest": 2}, "states_at_the_fermi_level_per_eV_per_atom_of_its_element": {"Ni 3d": 0.7, "Al 3p": 0.049, "Ge 4s": 0.009, "Ge 4p": 0.068}}, "ground_state": {"method": "r²SCAN", "program": "our DFT code", "energy_above_hull_meV_per_atom": 0, "magnetic_order": "ferromagnetic", "kind_of_order_is_decided_in_this_method": false}, "notes_on_the_results": {"notes": ["Within 1.5 eV of the Fermi level the density of states, per eV and atom and averaged over about 0.1 eV, is highest (3.27) at −1.35 eV. It stays above half of that from −1.63 to −0.68 eV, which reaches beyond those 1.5 eV. Within 1.5 eV of the Fermi level it is lowest (0.30) at +0.35 eV.", "The remaining notes are on the crystal's structure and ground state.", "The magnetic order is undecided, since the lowest states are too close to rank with confidence. DFT often gives a metal weak moments that the real one lacks, so this one's may not be real."]}, "run_times": {"this_property": ["Our DFT code, r²SCAN single point with density of states (16 atoms, 300 k-points, 1,805-point k-mesh for the density of states, spin-polarised): 83 s on 16 vCPUs (AMD EPYC)."]}}